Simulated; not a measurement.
{"formula": "PbSiSe3", "space_group": "C2/m", "property": "spin–orbit splittings at the band edges", "method": {"name": "r²SCAN with spin–orbit coupling", "program": "dft", "known_error": "In our tests on 11 semiconductors with no atom heavier than tellurium, r²SCAN's split-off energies were typically 5% under the measured ones (in Carrier and Wei, arXiv:cond-mat/0403409), while its gaps are usually too narrow, and its spin splittings have had only one test against measurement (Sakano et al., arXiv:1205.3005)."}, "notes": ["The bands, and so the gap, were made self-consistent with spin–orbit coupling, with no atom moved.", "The crystal has an inversion, which with time reversal keeps every level twofold, so no band's spins are split.", "Coordinates of k are in the reciprocal axes of the conventional cell.", "The remaining notes are on the crystal's structure and ground state.", "Without spin–orbit coupling, the gap in r²SCAN+rVV10 of a compound of Pb, Bi or Po can be far wider than the real one, as it is in PbTe and Bi₂Te₃.", "With spin–orbit coupling a gap in r²SCAN+rVV10 is usually too narrow, so it needn't be nearer the real one than the gap without."], "values": {"r²SCAN_gap_without_the_coupling_eV": 1.84, "r²SCAN_gap_with_the_coupling_eV": 1.62, "valence_top_at": "near k = (0.06, 0.4, 0.42)", "conduction_bottom_at": "zone-boundary point k = (1, 0, 0)", "valence_spin_splitting_meV": 0, "valence_spin_splitting_coefficient_α_eV_Å": 0, "conduction_spin_splitting_meV": 0, "conduction_spin_splitting_coefficient_α_eV_Å": 0}, "structure": {"cell": {"a": 11.252, "b": 9.204, "c": 5.339, "beta": 93.25}, "sites": [["Pb", "4i", 0.189, 0, 0.8747], ["Si", "4g", 0, 0.3308, 0], ["Se", "4i", 0.3965, 0, 0.2334], ["Se", "8j", 0.1256, 0.2076, 0.2546]], "relaxed_in": "r²SCAN+rVV10", "starting_structure": "a calculated one from the Alexandria database"}, "ground_state": {"method": "r²SCAN+rVV10", "program": "dft", "energy_above_hull_meV_per_atom": 28, "magnetic_order": "none"}, "notes_on_the_results": {"notes": ["Without the coupling, neither edge is a threefold level that lies clear of the other bands, so no split-off energy is given."]}, "run_times": {"this_property": ["r²SCAN single point, 2 runs (10 atoms): 7 s (30 k-points) and 18 s (147 k-points) on 4 vCPUs (Intel Xeon).", "r²SCAN single point with band energies (10 atoms, 30 k-points, bands at 78 k-points): 14 s on 16 vCPUs (Intel Xeon).", "r²SCAN single point with band energies, 3 runs (10 atoms, 30 k-points): from 6 s (bands at 15 k-points) to 13 s (bands at 30 k-points) on 4 vCPUs, summing to 29 s.", "r²SCAN+SOC single point with band energies (10 atoms, 30 k-points, with a search for the band edges over many further k-points): 24 s on 16 vCPUs (Intel Xeon).", "Together these used 14 vCPU-minutes."]}}